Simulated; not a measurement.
{"formula": "TbPt2Ge2", "space_group": "P4/nmm", "property": "plasma frequency and Fermi velocity", "method": {"name": "r²SCAN", "program": "Our DFT code and BoltzTraP2 26.3.1", "known_error": "In our tests on 28 metals, its plasma frequencies missed the measured ones by 13% in the median and were mostly too high, most of all in the magnets Fe and FeSn, at 1.7 and 2.6 times the measured."}, "notes": ["BoltzTraP2 interpolated the bands from 288 irreducible k-points. The sums over the Fermi surface are at 300 K, without spin–orbit coupling. The plasma frequency is Drude's, unscreened. All electrons are taken to have one mean free path λ, which isn't calculated. Correlations that make electrons heavier are left out.", "The remaining notes are on the crystal's structure and ground state.", "Tb is calculated as trivalent, with its 4f electrons held in the core, so their moment and levels are left out. Its PAW file is pslibrary's, regenerated with an added f projector that was set by agreement with VASP.", "The ground state's values with spin–orbit coupling are our DFT code's without it, plus the changes that VASP finds in r²SCAN, since our DFT code can't add it with our PAW files that hold 4f electrons in the core."], "structure": {"origin_choice": 2, "cell": {"a": 4.297, "c": 9.977}, "sites": [["Tb", "2c", 0.25, 0.25, 0.2505], ["Pt", "2a", 0.75, 0.25, 0], ["Pt", "2c", 0.25, 0.25, 0.625], ["Ge", "2b", 0.75, 0.25, 0.5], ["Ge", "2c", 0.25, 0.25, 0.8676]], "relaxed_in": "r²SCAN", "starting_structure": "a calculated one from the Open Quantum Materials Database"}, "values": {"plasma_frequency_eV": 4.8, "rms_fermi_velocity_1e5_m_per_s": 5.6, "resistivity_times_mean_free_path_1e-16_ohm_m2": 12.8, "lowest_plasma_frequency_eV": 3.22, "highest_plasma_frequency_eV": 5.41, "resistivity_times_mean_free_path_along_best_axis_1e-16_ohm_m2": 10.2, "resistivity_times_mean_free_path_along_worst_axis_1e-16_ohm_m2": 25.8}, "ground_state": {"method": "r²SCAN", "program": "our DFT code", "energy_above_hull_meV_per_atom": 16, "magnetic_order_without_4f_moments": "none"}, "notes_on_the_results": {"notes": ["The plasma frequency is 5.41 eV in the ab plane and 3.22 along c, with a root mean square of 4.80. On their own k-mesh, these sums have 0.52 states per eV and atom at the Fermi level.", "The resistivity times λ is 10.2 × 10⁻¹⁶ Ω m² in the ab plane and 25.8 along c, with a harmonic mean of 12.8.", "The remaining notes are on the crystal's structure and ground state.", "The crystal lies 16 meV per atom above another structure of this formula, one built by analogy with a form of LaPt₂Ge₂, in space group P2_1/c."]}, "run_times": {"this_property": ["Our DFT code, r²SCAN single point with band energies (10 atoms, 256 k-points, bands at 50 k-points): 17 s on 4 vCPUs (AMD EPYC).", "Our DFT code, r²SCAN single point with band energies, 4 runs (10 atoms, 256 k-points): from 9 s (bands at 126 k-points) to 20 s (bands at 320 k-points) on 16 vCPUs (AMD EPYC), summing to 59 s.", "BoltzTraP2, band interpolation and Boltzmann transport, 3 runs (10 atoms, 6 bands): from 3 s (50 irreducible k-points) to 4 s (288 irreducible k-points) on 4 vCPUs (AMD EPYC), summing to 11 s.", "Together these used 18 vCPU-minutes."]}}